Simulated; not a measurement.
{"series": "Single H atoms in oxygen vacancies in amorphous In–Sn oxide (In:Sn = 9:1)", "what_changes": "the site, named by the metals about the O that was taken out", "about": "These values are gathered from the members' own records, and the series may have further members that aren't given here. A pair of members is compared in the methods that have both. The methods disagree on it if two put it in opposite orders, each by more than any stated margin, and it's otherwise too close to tell if one is within that margin. Signs are counted likewise. A percentage is null where the mean size is within the margin. Agreement between methods doesn't show that they're right.", "quantities": [{"quantity": "the level (+1/−1) from the conduction edge, in eV"}, {"quantity": "the level (+1/−1) from the conduction edge once each charge has made the most downhill of its lowest few hops, if any, in eV"}, {"quantity": "the formation energy at charge +1, in eV"}, {"quantity": "the formation energy at charge −1, in eV"}, {"quantity": "the energy of filling the same site's vacancy from H₂, from charge +2 to +1, for each H and with electrons at the conduction edge, in eV", "methods_and_checks": ["Plane-wave PAW DFT, in periodic amorphous cells of 52 to 72 metal atoms that a learned potential quenched and r²SCAN relaxed. r²SCAN found the structures, and the hybrids are single points there. DD-PBE0 has 1/ε∞ of exact exchange, and HISS is a double range-separated hybrid. \"HSE06, relaxed\" is no single point, but has each structure converged again in HSE06. At each charge DFT relaxed starting structures about the site, and for a full shell that stayed there a learned potential proposed more. The lowest form at the site was taken, which needn't be the lowest in the cell. Where hops were searched, it then settled, step by step, into any lower minimum that it reaches with its electrons kept, either over less than 0.2 eV or, if that minimum is no hop away, by a way no higher than its lowest hop. Values are for the settled form unless they say otherwise. Only forms with the H on metal were searched, and a hydroxyl beside trapped electrons may lie lower, as one did by 1.1 eV in r²SCAN in a cell of amorphous SnO₂. Further electrons count as the defect's if a metal within 4.2 Å of the H has a good share of them, so their trap may be a new bond beside it. Some starts at −1 moved metals, an O or the H by 1 to 3 Å to make room for one, and how fast such a form arises is unknown. The learned potential followed up only the first round of those starts, and only where that gave a new or lower form. A formation energy has the Fermi level at the conduction edge, counts O from ½O₂ and H from ½H₂ at rest, and has Kumagai and Oba's correction for a charge's images. A level (q/q′) is the Fermi level at which those charges tie. Levels are counted from the same method's conduction edge in the perfect cell, with its atoms at rest, so a negative one is in the gap and a positive one in the band. A site that has no such form, as one that traps nothing, has no value. A random sample of defects was repeated, across some tens of amorphous oxides of In or Sn with various other cations. From each method's conduction edge, 136 levels lay on average 0.53 eV higher in r²SCAN than in the RPA with G₀W₀'s edge, and 0.38 higher in HSE06 (20 and 14% of G₀W₀'s gap). DD-PBE0's and HISS's differed from the RPA's by 2 and 4% of it (root mean squares), though their gaps are 19 and 23% wider. None of those was a one-electron level, or that of a hydroxyl's own search. Shallow forms may ionise in a larger cell. Nothing that this method gives for defects in this film has been checked against measurements. Against six measured amorphous oxides with Sn or Mg, HSE06's gaps were on average 31% too narrow, and HISS's and DD-PBE0's 12 and 15% off (root mean squares). What follows is of the same method in oxides of In, Ga and Zn alone. We found no measured thermodynamic level or formation energy of this defect in an amorphous film, so those and their trends with composition are unchecked. In crystalline ZnO, r²SCAN makes H on an O site a shallow donor, as is observed. Five of hydrogen's harmonic wavenumbers in crystalline ZnO and In₂O₃ were 5.3% from measured ones in r²SCAN (root mean square, with the stretches' anharmonicity taken out), which just misses our bar of 5%. This defect's two were 8% low and 5% high. HSE06's gap of amorphous InGaZnO₄ is 21% under measured ones, and DD-PBE0's and HISS's are 8 to 9% over."], "members": [{"member": "cell 1, site 117 (In2Sn)", "r²SCAN": 0.64, "HSE06": 0.38, "DD-PBE0": 0.11, "HISS": -0.18, "HSE06, relaxed": 0.38}, {"member": "cell 1, site 131 (In4)", "r²SCAN": 0.94, "HSE06": 0.64, "DD-PBE0": 0.38, "HISS": 0.02, "HSE06, relaxed": 0.56}, {"member": "cell 2, site 109 (In3Sn)", "r²SCAN": 0.7, "HSE06": 0.58, "DD-PBE0": 0.3, "HISS": 0.07, "HSE06, relaxed": 0.54}, {"member": "cell 2, site 69 (In4)", "r²SCAN": 0.6, "HSE06": 0.33, "DD-PBE0": 0.07, "HISS": -0.33, "HSE06, relaxed": 0.3}, {"member": "cell 3, site 117 (In3)", "r²SCAN": 0.3, "HSE06": 0.18, "DD-PBE0": -0.1, "HISS": -0.3, "HSE06, relaxed": 0.14}, {"member": "cell 3, site 134 (In4)", "r²SCAN": 0.09, "HSE06": -0.12, "DD-PBE0": -0.39, "HISS": -0.7, "HSE06, relaxed": -0.14}, {"member": "cell 4, site 101 (In4)", "r²SCAN": 0.52, "HSE06": 0.34, "DD-PBE0": 0.07, "HISS": -0.19}, {"member": "cell 4, site 77 (In4)", "r²SCAN": -0.07, "HSE06": -0.2, "DD-PBE0": -0.47, "HISS": -0.74, "HSE06, relaxed": -0.23}, {"member": "cell 5, site 128 (InSn2)", "r²SCAN": -0.07, "HSE06": -0.15, "DD-PBE0": -0.43, "HISS": -0.62, "HSE06, relaxed": -0.2}, {"member": "cell 5, site 148 (In4)", "r²SCAN": -0.2, "HSE06": -0.25, "DD-PBE0": -0.53, "HISS": -0.69, "HSE06, relaxed": -0.27}, {"member": "cell 6, site 117 (In3Sn)", "r²SCAN": -0.18, "HSE06": -0.27, "DD-PBE0": -0.55, "HISS": -0.79}], "agreement": {"margin": 0.05, "all methods": {"on_each_member's_sign": {"agree": 5, "disagree": 5, "too_close_to_tell": 1}, "on_each_pair's_order": {"agree": 43, "disagree": 2, "too_close_to_tell": 10}}, "HSE06 against r²SCAN": {"on_each_member's_sign": {"agree": 10, "disagree": 1}, "on_each_pair's_order": {"agree": 48, "disagree": 0, "too_close_to_tell": 7}, "mean_difference": -0.165, "mean_absolute_difference_as_percent_of_the_mean_size": 42.0, "mean_absolute_difference_in_changes_between_members_as_percent_of_their_mean_size": 21.0}, "DD-PBE0 against r²SCAN": {"on_each_member's_sign": {"agree": 9, "disagree": 2}, "on_each_pair's_order": {"agree": 49, "disagree": 0, "too_close_to_tell": 6}, "mean_difference": -0.437, "mean_absolute_difference_as_percent_of_the_mean_size": 111.6, "mean_absolute_difference_in_changes_between_members_as_percent_of_their_mean_size": 19.2}, "HISS against r²SCAN": {"on_each_member's_sign": {"agree": 5, "disagree": 5, "too_close_to_tell": 1}, "on_each_pair's_order": {"agree": 43, "disagree": 2, "too_close_to_tell": 10}, "mean_difference": -0.702, "mean_absolute_difference_as_percent_of_the_mean_size": 179.1, "mean_absolute_difference_in_changes_between_members_as_percent_of_their_mean_size": 36.4}, "HSE06, relaxed against r²SCAN": {"on_each_member's_sign": {"agree": 8, "disagree": 1}, "on_each_pair's_order": {"agree": 32, "disagree": 0, "too_close_to_tell": 4}, "mean_difference": -0.206, "mean_absolute_difference_as_percent_of_the_mean_size": 51.2, "mean_absolute_difference_in_changes_between_members_as_percent_of_their_mean_size": 23.0}}}, {"quantity": "the barrier of the lowest hop found at charge +1 (H moves among the metals), in eV", "methods_and_checks": ["Plane-wave PAW DFT, in periodic amorphous cells of 52 to 72 metal atoms that a learned potential quenched and r²SCAN relaxed. r²SCAN found the structures, and the hybrids are single points there. DD-PBE0 has 1/ε∞ of exact exchange, and HISS is a double range-separated hybrid. \"HSE06, relaxed\" is no single point, but has each structure converged again in HSE06. At each charge DFT relaxed starting structures about the site, and for a full shell that stayed there a learned potential proposed more. The lowest form at the site was taken, which needn't be the lowest in the cell. Where hops were searched, it then settled, step by step, into any lower minimum that it reaches with its electrons kept, either over less than 0.2 eV or, if that minimum is no hop away, by a way no higher than its lowest hop. Values are for the settled form unless they say otherwise. Only forms with the H on metal were searched, and a hydroxyl beside trapped electrons may lie lower, as one did by 1.1 eV in r²SCAN in a cell of amorphous SnO₂. Further electrons count as the defect's if a metal within 4.2 Å of the H has a good share of them, so their trap may be a new bond beside it. Some starts at −1 moved metals, an O or the H by 1 to 3 Å to make room for one, and how fast such a form arises is unknown. The learned potential followed up only the first round of those starts, and only where that gave a new or lower form. A hop moves an O or H by over 1.5 Å to another site, or changes what an H is bonded to. It keeps any trapped electrons at every minimum and saddle on its way, and in r²SCAN has a barrier back of at least 0.15 eV. Its barrier is r²SCAN's highest saddle over the start, with no zero-point energy or correction for images. Where it has several, those within 0.1 eV of that one were tested too, and some lower ones, as where its prefactor is large. Its rate adds the waiting time over any of them that lengthens the wait by a quarter or more in some method. An untested one may still be the slowest. A rate is along that one way, and counts no time in any minimum but the start. A hop's end may fall further. A single hop may be undone, so these aren't the activation energies of diffusion. A hop is a site's lowest of its sort in r²SCAN, even where the defect would sooner ionise. A site has no value where none of that sort was converged, and may have none where its search suggests a lower one, so those that have one needn't be typical. Nor has it one in a method in which the hop is shallow, with a filled level at its start or a counted saddle over the conduction edge or within 0.3 eV of it. A random sample of defects was repeated, across some tens of amorphous oxides of In or Sn with various other cations. Against the RPA at the same structures, 227 barriers differed by 14% of their mean in r²SCAN, 8% in HSE06, 7% in DD-PBE0 and 18% in HISS (root mean squares). On average r²SCAN's were 7% lower, and HISS's 7% higher. The following tests are of the same methods in amorphous In–Ga–Zn oxides, and not in this film. Converged again in cells eight times as large, in r²SCAN at the lower cutoff, 61 barriers moved by 0.10 eV (root mean square; 12% of their mean), and most where the defect rearranges the film widely. Nine more had saddles whose filled level lay over r²SCAN's conduction edge or within 0.3 eV of it, and at least four of those ionised. Even with their electrons kept at the defect, the nine fell by 25% on average (17% in HSE06 at those structures), and two by over 75%. Nothing that this method gives for defects in this film has been checked against measurements. Against six measured amorphous oxides with Sn or Mg, HSE06's gaps were on average 31% too narrow, and HISS's and DD-PBE0's 12 and 15% off (root mean squares). What follows is of the same method in oxides of In, Ga and Zn alone. We found no measured barrier or rate that is known to be this defect's, so these values are unchecked. Models of films' anneals and transistors' drift that were built on like calculations have missed their tests against measurements."], "members": [{"member": "cell 1, site 117 (In2Sn)", "note": "In r²SCAN it would probably ionise first.", "r²SCAN": 0.94, "HSE06": 0.97, "DD-PBE0": 0.97, "HISS": 1.05, "HSE06, relaxed": 0.99}, {"member": "cell 1, site 131 (In4)", "note": "In r²SCAN it would probably ionise first.", "r²SCAN": 2.21, "HSE06": 2.21, "DD-PBE0": 2.21, "HISS": 2.38, "HSE06, relaxed": 2.16}, {"member": "cell 2, site 109 (In3Sn)", "note": "In r²SCAN it would probably ionise first.", "r²SCAN": 0.76, "HSE06": 0.73, "DD-PBE0": 0.74, "HISS": 0.81, "HSE06, relaxed": 0.7}, {"member": "cell 2, site 69 (In4)", "note": "In r²SCAN it would probably ionise first.", "r²SCAN": 1.59, "HSE06": 1.63, "DD-PBE0": 1.63, "HISS": 1.78}, {"member": "cell 4, site 101 (In4)", "r²SCAN": 0.74, "HSE06": 0.46, "DD-PBE0": 0.47, "HISS": 0.21, "HSE06, relaxed": 0.49}, {"member": "cell 4, site 77 (In4)", "HSE06": 1.72, "DD-PBE0": 1.72, "HISS": 1.95, "HSE06, relaxed": 1.7}, {"member": "cell 5, site 128 (InSn2)", "note": "In r²SCAN it would probably ionise first.", "r²SCAN": 2.1, "HSE06": 2.1, "DD-PBE0": 2.11, "HISS": 2.34, "HSE06, relaxed": 2.1}]}, {"quantity": "the energy of filling the same site's vacancy from H₂, from charge 0 to +1, for each H and with electrons at the conduction edge, in eV", "methods_and_checks": ["Plane-wave PAW DFT, in periodic amorphous cells of 52 to 72 metal atoms that a learned potential quenched and r²SCAN relaxed. r²SCAN found the structures, and the hybrids are single points there. DD-PBE0 has 1/ε∞ of exact exchange, and HISS is a double range-separated hybrid. \"HSE06, relaxed\" is no single point, but has each structure converged again in HSE06. At each charge DFT relaxed starting structures about the site, and for a full shell that stayed there a learned potential proposed more. The lowest form at the site was taken, which needn't be the lowest in the cell. Where hops were searched, it then settled, step by step, into any lower minimum that it reaches with its electrons kept, either over less than 0.2 eV or, if that minimum is no hop away, by a way no higher than its lowest hop. Values are for the settled form unless they say otherwise. Only forms with the H on metal were searched, and a hydroxyl beside trapped electrons may lie lower, as one did by 1.1 eV in r²SCAN in a cell of amorphous SnO₂. Further electrons count as the defect's if a metal within 4.2 Å of the H has a good share of them, so their trap may be a new bond beside it. Some starts at −1 moved metals, an O or the H by 1 to 3 Å to make room for one, and how fast such a form arises is unknown. The learned potential followed up only the first round of those starts, and only where that gave a new or lower form. A formation energy has the Fermi level at the conduction edge, counts O from ½O₂ and H from ½H₂ at rest, and has Kumagai and Oba's correction for a charge's images. A level (q/q′) is the Fermi level at which those charges tie. Levels are counted from the same method's conduction edge in the perfect cell, with its atoms at rest, so a negative one is in the gap and a positive one in the band. A site that has no such form, as one that traps nothing, has no value. A random sample of defects was repeated, across some tens of amorphous oxides of In or Sn with various other cations. From each method's conduction edge, 136 levels lay on average 0.53 eV higher in r²SCAN than in the RPA with G₀W₀'s edge, and 0.38 higher in HSE06 (20 and 14% of G₀W₀'s gap). DD-PBE0's and HISS's differed from the RPA's by 2 and 4% of it (root mean squares), though their gaps are 19 and 23% wider. None of those was a one-electron level, or that of a hydroxyl's own search. Shallow forms may ionise in a larger cell. Nothing that this method gives for defects in this film has been checked against measurements. Against six measured amorphous oxides with Sn or Mg, HSE06's gaps were on average 31% too narrow, and HISS's and DD-PBE0's 12 and 15% off (root mean squares). What follows is of the same method in oxides of In, Ga and Zn alone. We found no measured thermodynamic level or formation energy of this defect in an amorphous film, so those and their trends with composition are unchecked. In crystalline ZnO, r²SCAN makes H on an O site a shallow donor, as is observed. Five of hydrogen's harmonic wavenumbers in crystalline ZnO and In₂O₃ were 5.3% from measured ones in r²SCAN (root mean square, with the stretches' anharmonicity taken out), which just misses our bar of 5%. This defect's two were 8% low and 5% high. HSE06's gap of amorphous InGaZnO₄ is 21% under measured ones, and DD-PBE0's and HISS's are 8 to 9% over."], "members": [{"member": "cell 1, site 131 (In4)", "note": "The bare vacancy is shallow in r²SCAN.", "r²SCAN": -1.12, "HSE06": -0.97, "DD-PBE0": -0.71, "HISS": -0.87, "HSE06, relaxed": -0.91}, {"member": "cell 2, site 109 (In3Sn)", "note": "The bare vacancy is shallow in r²SCAN.", "r²SCAN": -1.37, "HSE06": -1.46, "DD-PBE0": -1.18, "HISS": -1.55}, {"member": "cell 2, site 69 (In4)", "note": "The bare vacancy is shallow in r²SCAN.", "r²SCAN": -1.16, "HSE06": -1.01, "DD-PBE0": -0.76, "HISS": -0.97, "HSE06, relaxed": -0.91}, {"member": "cell 3, site 117 (In3)", "r²SCAN": -1.25, "HSE06": -1.09, "DD-PBE0": -0.82, "HISS": -0.97, "HSE06, relaxed": -1.04}, {"member": "cell 4, site 101 (In4)", "note": "The bare vacancy is shallow in r²SCAN.", "r²SCAN": -0.87, "HSE06": -0.7, "DD-PBE0": -0.46, "HISS": -0.67, "HSE06, relaxed": -0.64}, {"member": "cell 4, site 77 (In4)", "r²SCAN": -0.7, "HSE06": -0.61, "DD-PBE0": -0.33, "HISS": -0.53, "HSE06, relaxed": -0.55}, {"member": "cell 5, site 128 (InSn2)", "r²SCAN": -0.82, "HSE06": -0.73, "DD-PBE0": -0.45, "HISS": -0.62, "HSE06, relaxed": -0.68}, {"member": "cell 5, site 148 (In4)", "r²SCAN": -1.11, "HSE06": -0.91, "DD-PBE0": -0.64, "HISS": -0.72, "HSE06, relaxed": -0.86}, {"member": "cell 6, site 117 (In3Sn)", "r²SCAN": -0.21, "HSE06": -0.11, "DD-PBE0": 0.17, "HISS": 0.01, "HSE06, relaxed": -0.08}, {"member": "cell 6, site 152 (In2Sn)", "note": "The bare vacancy is shallow in r²SCAN.", "r²SCAN": -0.96, "HSE06": -0.89, "DD-PBE0": -0.62, "HISS": -0.83, "HSE06, relaxed": -0.84}], "agreement": {"margin": 0.05, "all methods": {"on_each_member's_sign": {"agree": 9, "disagree": 1}, "on_each_pair's_order": {"agree": 37, "disagree": 1, "too_close_to_tell": 7}}, "HSE06 against r²SCAN": {"on_each_member's_sign": {"agree": 10, "disagree": 0}, "on_each_pair's_order": {"agree": 40, "disagree": 0, "too_close_to_tell": 5}, "mean_difference": 0.109, "mean_absolute_difference_as_percent_of_the_mean_size": 13.3, "mean_absolute_difference_in_changes_between_members_as_percent_of_their_mean_size": 23.0}, "DD-PBE0 against r²SCAN": {"on_each_member's_sign": {"agree": 9, "disagree": 1}, "on_each_pair's_order": {"agree": 40, "disagree": 0, "too_close_to_tell": 5}, "mean_difference": 0.377, "mean_absolute_difference_as_percent_of_the_mean_size": 39.4, "mean_absolute_difference_in_changes_between_members_as_percent_of_their_mean_size": 20.7}, "HISS against r²SCAN": {"on_each_member's_sign": {"agree": 9, "disagree": 0, "too_close_to_tell": 1}, "on_each_pair's_order": {"agree": 37, "disagree": 1, "too_close_to_tell": 7}, "mean_difference": 0.185, "mean_absolute_difference_as_percent_of_the_mean_size": 23.1, "mean_absolute_difference_in_changes_between_members_as_percent_of_their_mean_size": 39.5}, "HSE06, relaxed against r²SCAN": {"on_each_member's_sign": {"agree": 9, "disagree": 0}, "on_each_pair's_order": {"agree": 31, "disagree": 0, "too_close_to_tell": 5}, "mean_difference": 0.188, "mean_absolute_difference_as_percent_of_the_mean_size": 20.6, "mean_absolute_difference_in_changes_between_members_as_percent_of_their_mean_size": 17.6}}}, {"quantity": "the barrier of the lowest hop found at charge +1 (from H on metal to a hydroxyl), in eV", "methods_and_checks": ["Plane-wave PAW DFT, in periodic amorphous cells of 52 to 72 metal atoms that a learned potential quenched and r²SCAN relaxed. r²SCAN found the structures, and the hybrids are single points there. DD-PBE0 has 1/ε∞ of exact exchange, and HISS is a double range-separated hybrid. \"HSE06, relaxed\" is no single point, but has each structure converged again in HSE06. At each charge DFT relaxed starting structures about the site, and for a full shell that stayed there a learned potential proposed more. The lowest form at the site was taken, which needn't be the lowest in the cell. Where hops were searched, it then settled, step by step, into any lower minimum that it reaches with its electrons kept, either over less than 0.2 eV or, if that minimum is no hop away, by a way no higher than its lowest hop. Values are for the settled form unless they say otherwise. Only forms with the H on metal were searched, and a hydroxyl beside trapped electrons may lie lower, as one did by 1.1 eV in r²SCAN in a cell of amorphous SnO₂. Further electrons count as the defect's if a metal within 4.2 Å of the H has a good share of them, so their trap may be a new bond beside it. Some starts at −1 moved metals, an O or the H by 1 to 3 Å to make room for one, and how fast such a form arises is unknown. The learned potential followed up only the first round of those starts, and only where that gave a new or lower form. A hop moves an O or H by over 1.5 Å to another site, or changes what an H is bonded to. It keeps any trapped electrons at every minimum and saddle on its way, and in r²SCAN has a barrier back of at least 0.15 eV. Its barrier is r²SCAN's highest saddle over the start, with no zero-point energy or correction for images. Where it has several, those within 0.1 eV of that one were tested too, and some lower ones, as where its prefactor is large. Its rate adds the waiting time over any of them that lengthens the wait by a quarter or more in some method. An untested one may still be the slowest. A rate is along that one way, and counts no time in any minimum but the start. A hop's end may fall further. A single hop may be undone, so these aren't the activation energies of diffusion. A hop is a site's lowest of its sort in r²SCAN, even where the defect would sooner ionise. A site has no value where none of that sort was converged, and may have none where its search suggests a lower one, so those that have one needn't be typical. Nor has it one in a method in which the hop is shallow, with a filled level at its start or a counted saddle over the conduction edge or within 0.3 eV of it. A random sample of defects was repeated, across some tens of amorphous oxides of In or Sn with various other cations. Against the RPA at the same structures, 227 barriers differed by 14% of their mean in r²SCAN, 8% in HSE06, 7% in DD-PBE0 and 18% in HISS (root mean squares). On average r²SCAN's were 7% lower, and HISS's 7% higher. The following tests are of the same methods in amorphous In–Ga–Zn oxides, and not in this film. Converged again in cells eight times as large, in r²SCAN at the lower cutoff, 61 barriers moved by 0.10 eV (root mean square; 12% of their mean), and most where the defect rearranges the film widely. Nine more had saddles whose filled level lay over r²SCAN's conduction edge or within 0.3 eV of it, and at least four of those ionised. Even with their electrons kept at the defect, the nine fell by 25% on average (17% in HSE06 at those structures), and two by over 75%. Nothing that this method gives for defects in this film has been checked against measurements. Against six measured amorphous oxides with Sn or Mg, HSE06's gaps were on average 31% too narrow, and HISS's and DD-PBE0's 12 and 15% off (root mean squares). What follows is of the same method in oxides of In, Ga and Zn alone. We found no measured barrier or rate that is known to be this defect's, so these values are unchecked. Models of films' anneals and transistors' drift that were built on like calculations have missed their tests against measurements."], "members": [{"member": "cell 1, site 131 (In4)", "note": "In r²SCAN it would probably ionise first.", "r²SCAN": 1.36, "HSE06": 1.47, "DD-PBE0": 1.47, "HISS": 1.8, "HSE06, relaxed": 1.5}, {"member": "cell 2, site 69 (In4)", "note": "In r²SCAN it would probably ionise first.", "r²SCAN": 1.22, "HSE06": 1.14, "DD-PBE0": 1.15, "HISS": 1.17, "HSE06, relaxed": 1.14}, {"member": "cell 4, site 101 (In4)", "r²SCAN": 1.34, "HSE06": 1.34, "DD-PBE0": 1.35, "HISS": 1.49, "HSE06, relaxed": 1.29}, {"member": "cell 4, site 77 (In4)", "r²SCAN": 1.03, "HSE06": 1.21, "DD-PBE0": 1.2, "HISS": 1.58, "HSE06, relaxed": 1.18}, {"member": "cell 5, site 128 (InSn2)", "note": "In r²SCAN it would probably ionise first.", "r²SCAN": 0.96, "HSE06": 1.03, "DD-PBE0": 1.02, "HISS": 1.3, "HSE06, relaxed": 1.03}, {"member": "cell 5, site 148 (In4)", "r²SCAN": 1.55, "HSE06": 1.7, "DD-PBE0": 1.7, "HISS": 2.08, "HSE06, relaxed": 1.7}, {"member": "cell 6, site 152 (In2Sn)", "note": "In r²SCAN it would probably ionise first.", "r²SCAN": 1.49, "HSE06": 1.57, "DD-PBE0": 1.57, "HISS": 1.89, "HSE06, relaxed": 1.56}], "agreement": {"margin": 0.05, "all methods": {"on_each_member's_sign": {"agree": 7, "disagree": 0}, "on_each_pair's_order": {"agree": 17, "disagree": 3, "too_close_to_tell": 1}}, "HSE06 against r²SCAN": {"on_each_member's_sign": {"agree": 7, "disagree": 0}, "on_each_pair's_order": {"agree": 19, "disagree": 1, "too_close_to_tell": 1}, "mean_difference": 0.0729, "mean_absolute_difference_as_percent_of_the_mean_size": 7.5, "mean_absolute_difference_in_changes_between_members_as_percent_of_their_mean_size": 39.6}, "DD-PBE0 against r²SCAN": {"on_each_member's_sign": {"agree": 7, "disagree": 0}, "on_each_pair's_order": {"agree": 19, "disagree": 0, "too_close_to_tell": 2}, "mean_difference": 0.0729, "mean_absolute_difference_as_percent_of_the_mean_size": 7.3, "mean_absolute_difference_in_changes_between_members_as_percent_of_their_mean_size": 37.1}, "HISS against r²SCAN": {"on_each_member's_sign": {"agree": 7, "disagree": 0}, "on_each_pair's_order": {"agree": 17, "disagree": 3, "too_close_to_tell": 1}, "mean_difference": 0.337, "mean_absolute_difference_as_percent_of_the_mean_size": 27.5, "mean_absolute_difference_in_changes_between_members_as_percent_of_their_mean_size": 94.0}, "HSE06, relaxed against r²SCAN": {"on_each_member's_sign": {"agree": 7, "disagree": 0}, "on_each_pair's_order": {"agree": 19, "disagree": 0, "too_close_to_tell": 2}, "mean_difference": 0.0643, "mean_absolute_difference_as_percent_of_the_mean_size": 7.9, "mean_absolute_difference_in_changes_between_members_as_percent_of_their_mean_size": 41.0}}}]}